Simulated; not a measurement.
{"step": "Ni(acac)2* → Ni(CH3C(O)CHC(CH2)O)(acac)* + H*", "covered_by": "N(CH3)2*, 4 in the cell, or 2.6 a nm²", "abbreviations": {"acac": "acetylacetonate, C5H7O2"}, "face": "NiSi(111)", "about": "Part of a network of reactions for the thermal atomic layer deposition of NiSi on itself. The slab was cut from the crystal at rev-vdW-DF2's lattice (a = 5.156, b = 3.364, c = 5.600 Å), and is 8.2 Å thick, with its lowest 57% of atoms held and Ni and Si outermost. In rev-vdW-DF2 it had the lowest surface energy, by only 1 to 3%, of 39 endings of 9 low-index faces that aren't polar, each in its smallest cell, at chemical potentials midway between those of the film's equilibria with its two neighbouring solids. In rev-vdW-DF2's tests of this slab with Cl, CO and an adatom, a finer k-mesh than the energies' moved an energy of adsorption by up to 0.01 eV (0.8%), a wider cell (where the site was the same) by 0.009 eV (0.7%), and more held layers by 0.03 eV (2.3%), where the percentages are of those energies' mean size.", "method": "Plane-wave PAW DFT in our DFT code. rev-vdW-DF2 made the structures and vibrations, from starts that learned potentials proposed, and r²SCAN+rVV10, optB88-vdW and RPBE are single points on those structures. optB88-vdW is close kin to rev-vdW-DF2, so their agreement shows little. RPBE has no dispersion, so it binds large fragments too weakly, to the slab and to each other. A star marks what is adsorbed. Energies are electronic, with no zero-point energy unless they say so. PET-MAD ran with D3 dispersion. The slab is Ni56Si64, with its lowest 68 atoms held, in a cell of 1.54 nm² by 27.5 Å, with a dipole correction. Its k-mesh is 2×2 shifted for structures and 3×3 shifted for energies, which are extrapolated from a Gaussian smearing of 0.2 eV. Each energy had a search for lower electronic states. rev-vdW-DF2's also tested for a magnet, and the other methods have spin only where it found one. In a bond or a structure the slab's atoms are marked (s) and the layer's (l), and z is from the slab's highest atom under the layer alone. Atoms count as bonded within 1.22 times the sum of their covalent radii plus 0.1 Å, and hollows of different stacking aren't told apart. Wavenumbers are with the slab held still, so by the reduced mass the stretch of a bond to one of its atoms is too low, by up to about half where that atom is much the lighter. The layer is held still too, so the stretch of a heavy atom's bond to one of its light atoms can be several times too low. The layer's copies are spectators, and whatever the equation names is added to them. Every structure has that same count, which stay whole on the slab but are arranged anew, and its energy is taken against the layer alone, as its own search arranged it, which needn't be the lowest way. What is added can squeeze the spectators into the rest of a small cell, which can cost more than on a wide face at this coverage. Only a metal atom that is added, bare or in a complex, may bond to spectators, and not if one of its ligands is their like. Any other bond to one counts as another species, and so as another step. Whether such a layer would form, or last at a process's temperature, isn't tested here. Each reactant and product is at its lowest found, in a cell of its own with the whole layer. But Ni(acac)2* was sought by landing the free molecule, so a lower form may lie behind a barrier. A path may pass through such a form, and the values still count from the given one.", "the_layer_alone_in_rev-vdW-DF2": {"copies_by_their_bonds": {"N to 1 Si": 4}}, "search": "The learned potential PET-MAD began 18 scans and 40 guesses with the bonds half made, tried tops in 160 further arrangements of the spectators, and refined the lowest. DFT tried 2 of its lowest paths, and a lower one may exist. Moves between sites, of the spectators too, are taken to be faster than the step.", "known_errors": ["Against 15 barriers of small molecules on Ru, Rh, Ir and NiAl, derived from measurements (three are those of functionals that match molecular beams, one of them RPBE), the mean absolute error was 0.41 eV (46% of the mean size) in rev-vdW-DF2, 0.50 (55%) in r²SCAN+rVV10, 0.35 (39%) in optB88-vdW and 0.16 (18%) in RPBE. On average rev-vdW-DF2 put the 7 from the gas 0.56 eV (77%) too low, the 5 splittings on the surface 0.29 eV (31%) too low and the 3 recombinations 0.28 eV (22%) too high. In rev-vdW-DF2, 29 differences between them of over 0.2 eV (0.87 on average) were 58% off, and 86% had the right sign. So rev-vdW-DF2 missed our pass mark (0.2 eV and 25%, with differences under 50% off and 85% right in sign). RPBE met it. Trends between faces are barely tested. No measured case had a halogen, a precursor or a large ligand, or was on Mo or a silicide.", "In all 26 whole reactions that were checked against tabulated enthalpies (of metal halides, carbonyls and RuO₄), all four methods put the way from the gaseous precursor to the film too far uphill, by a mean 1.6 to 1.9 eV a molecule (47% to 57% of the mean size). Their spread doesn't show this error, and how it's shared among the steps is unknown.", "That check is of clean faces. Among spectators only two values were checked, water's binding among O on Ru and CO's barrier to burning among O on Rh (with 0.44 of a layer, against the measured 0.5), and the mean absolute error was 0.18 eV (20% of the mean size) in rev-vdW-DF2, 0.33 (37%) in r²SCAN+rVV10, 0.18 (21%) in optB88-vdW and 0.27 (30%) in RPBE. These are too few for a pass.", "A lower arrangement may exist. A fragment that is no step's reactant has seldom had such a start.", "Of 161 random states and tops on covered faces, a search twice as long from another seed found one lower by over 0.1 eV for 29 (18%), by 1.12 eV at most, and only a higher one for 25. It found one for 1 of the 2 that had none.", "In 14 random cases with no spin in the narrower cells, VASP's r²SCAN+rVV10 gave the saddles' heights over their two ends within 0.008 eV of this program's on average (1.0% of their mean size), and 0.04 eV at worst."], "outcome": "On the lowest proposed path DFT couldn't converge this step's saddle, so the barrier is only an estimate, which may be too high or too low. The top is no stationary point: DFT relaxed it with its reacting coordinates held where PET-MAD's path was highest, and with springs on any other bond within the adsorbate that was about to part. ", "top_above_the_reactants_eV": {"clean": {"rev-vdW-DF2": 0.47, "r²SCAN+rVV10": 0.49, "optB88-vdW": 0.64, "RPBE": 0.74}}, "top_above_the_free_molecule_eV": {"clean": {"rev-vdW-DF2": -2.0, "r²SCAN+rVV10": -2.37, "optB88-vdW": -2.01, "RPBE": 0.74}}, "in_rev-vdW-DF2": {"apart": {"Ni(acac)2*": "O to 1 Si (×2); C to 1 Si"}, "at_the_top": {"bonds_to_the_slab_Å": {"Ni1–Si(s)": [2.36], "C2–Si(s)": [2.23], "H3–Si(s)": [1.7], "H3–Ni(s)": [1.78], "C6–Si(s)": [2.0], "O7–Si(s)": [1.73], "O15–Si(s)": [1.74]}, "own_bonds_Å": {"C2–C6": 1.52, "C6–O7": 1.45, "C6–C8": 1.49, "C8–C10": 1.35, "C10–C11": 1.49, "Ni1–O15": 2.08, "C10–O15": 1.4, "C16–C20": 1.51, "Ni1–O21": 1.95, "C20–O21": 1.28, "C20–C22": 1.4, "C22–C24": 1.41, "C24–C25": 1.51, "Ni1–O29": 1.96, "C24–O29": 1.28}, "bader_charge_e": -2.43, "bader_charges_e": {"Ni1": 0.76, "C2": -0.35, "C6": -0.08, "O7": -1.28, "C8": -0.01, "C10": 0.44, "C11": 0.04, "O15": -1.33, "C16": 0.01, "C20": 0.77, "O21": -1.12, "C22": -0.08, "C24": 0.77, "C25": 0.01, "O29": -1.11}, "work_function_eV": {"the_layer_alone": 3.89, "with_it": 3.39}, "moment_of_the_cell_μB": 1.16, "wavenumbers_cm-1": "1209i 53 59 71 81 86 101 116 119 145 155 159 165 178 194 197 228 237 252 266 271 282 340 356 393 404 423 440 477 499 538 551 562 593 635 658 689 762 773 775 808 854 878 911 924 976 997 999 1000 1003 1010 1019 1050 1080 1127 1154 1180 1248 1266 1334 1337 1351 1363 1400 1407 1415 1419 1427 1429 1449 1502 1505 1545 1607 2802 2935 2936 2947 2952 2984 2996 3004 3031 3035 3044 3072 3090", "to_the_nearest_spectators_Å": ["H12–H(l) 2.04", "H5–N(l) 2.14", "H12–H(l) 2.24"]}}, "notes": ["The two faces' tops are bound in unlike ways, so their difference includes a change of path.", "In RPBE the reactant lies above the free molecule at this structure, so barriers and rates from that state mean little there."], "doubts": ["Some of these results are doubtful; see the notes after them."], "notes_on_the_results": {"doubts": ["In rev-vdW-DF2 2 of 5 starts of Ni(acac)2* didn't stay as they were. The lowest of those became Ni(acac)* + acac*, 0.64 eV below the given state, which may be short-lived."]}, "run_times": ["a search for a fragment's layers with the learned potential PET-MAD (228 atoms): 10,190 s on 16 vCPUs (Intel Xeon).", "anneals by molecular dynamics, and relaxations with a learned potential, and not DFT (156 atoms): 132 s on one shared H100.", "relaxations with a learned potential, and not DFT (156 atoms): 4 s on one shared H100.", "rev-vdW-DF2 relaxation of a slab in our DFT code, 4 runs (156 atoms): 321 to 933 s each on 16 vCPUs (AMD EPYC, Intel Xeon).", "rev-vdW-DF2 single point on a slab in our DFT code, with a search for lower electronic states, 3 runs (156 atoms): 68 to 807 s each on 16 vCPUs (AMD EPYC, Intel Xeon).", "a search for a fragment's poses with the learned potential PET-MAD (149 atoms): 3,573 s on 16 vCPUs (AMD EPYC).", "a search for a step's saddles with the learned potential PET-MAD, 2 runs (149 to 185 atoms): 3,534 to 6,955 s each on 16 vCPUs (AMD EPYC, Intel Xeon).", "a search for a fragment's poses among spectators with the learned potential PET-MAD (185 atoms): 1,299 s on 16 vCPUs (AMD EPYC).", "rev-vdW-DF2 search for a saddle and its ends in our DFT code, with the learned potential PET-MAD choosing the steps (185 atoms): 9,298 s on 16 vCPUs (Intel Xeon).", "r²SCAN+rVV10 single point on a slab in our DFT code, with a search for lower electronic states (156 atoms): 366 s on 16 vCPUs (Intel Xeon).", "optB88-vdW single point on a slab in our DFT code, with a search for lower electronic states (156 atoms): 122 s on 16 vCPUs (Intel Xeon).", "RPBE single point on a slab in our DFT code, with a search for lower electronic states (156 atoms): 94 s on 16 vCPUs (Intel Xeon).", "rev-vdW-DF2 single point on a slab in our DFT code, with a search for lower electronic states (185 atoms): 666 s on 32 vCPUs (Intel Xeon).", "r²SCAN+rVV10 single point on a slab in our DFT code, with a search for lower electronic states (185 atoms): 527 s on 32 vCPUs (Intel Xeon).", "optB88-vdW single point on a slab in our DFT code, with a search for lower electronic states (185 atoms): 296 s on 32 vCPUs (AMD EPYC).", "RPBE single point on a slab in our DFT code, with a search for lower electronic states (185 atoms): 364 s on 32 vCPUs (Intel Xeon).", "rev-vdW-DF2 force constants of an adsorbate by finite differences in our DFT code, 5 runs (185 atoms): 1,810 to 5,028 s each on 16 vCPUs (AMD EPYC, Intel Xeon)."]}